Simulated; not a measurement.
{"formula": "K2ThS3", "space_group": "C2/m", "property": "Bader charges", "method": {"name": "r²SCAN+rVV10, with Bader's analysis of the density", "program": "our DFT code", "known_error": "In our tests on over 100 crystals, our DFT code's and VASP's mean charges of an element differed by 0.01 e in the median, and by about 0.3 e at most, in perchlorates, where our DFT code's match a calculation with all the electrons."}, "notes": ["A Bader charge is not an oxidation state: in a salt it's usually smaller, and in an alloy it also counts how the atoms share the space.", "Our own script averages the atoms' charges, and gives any maximum of the density on a bond between two like atoms of a non-metal or metalloid to those atoms.", "The values leave out spin–orbit coupling.", "The remaining notes are on the crystal's structure and ground state.", "The gap in r²SCAN+rVV10 is typically 20 to 30% too narrow, by our tests."], "values": {"mean_charges_e": {"K": 0.81, "Th": 2.37, "S": -1.33}, "mean_basin_volumes_Å3": {"K": 21.3, "Th": 21.3, "S": 35.9}}, "structure": {"cell": {"a": 7.395, "b": 12.785, "c": 7.67, "beta": 108.87}, "sites": [["K", "2a", 0, 0, 0], ["K", "2d", 0, 0.5, 0.5], ["K", "4g", 0, 0.3446, 0], ["Th", "4h", 0, 0.1678, 0.5], ["S", "4i", 0.2036, 0, 0.711], ["S", "8j", 0.2431, 0.1845, 0.2858]], "relaxed_in": "r²SCAN+rVV10", "starting_structure": "a calculated one from the Alexandria database"}, "ground_state": {"method": "r²SCAN+rVV10", "program": "our DFT code", "energy_above_hull_meV_per_atom": 0, "magnetic_order": "none"}, "run_times": {"this_property": ["Our DFT code, r²SCAN+rVV10 single point with Bader charges (12 atoms, 5×5×5 k-mesh): 7 s on 16 vCPUs (AMD EPYC)."]}}